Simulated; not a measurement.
{"material": "amorphous Ta₂O₅ on GaP", "family": "amorphous insulators on silicon, germanium and other cubic channels", "design": {"channel": "GaP", "host": "Ta", "guest": null, "share": 0.1, "nitrogen": 0}, "what": "band alignment of amorphous Ta₂O₅ and GaP(001), as the mean of 10 stacks", "method": "A stack is periodic, with two abrupt interfaces on GaP(001), and has no native oxide, interlayer, hydrogen or fixed charge. Both of the channel's faces end in Ga. The insulator has just enough extra anions to take the electrons of the faces' cut bonds. The insulator was melted and quenched between the faces by the learned potential PET-MAD, with every mass set to 25 u, under restraints that keep the channel whole, its back bonds free of anions, the anions apart and the film unpolarised. Then r²SCAN relaxed it for up to about eight steps at one k-point, with the channel's inner planes held, and lined up the two sides by the potentials at their atoms. The insulator's edges are medians over 6 cells of the glass alone, which PET-MAD quenched and r²SCAN relaxed. They are from PBE0 with 1/ε∞ of exact exchange, in one snapshot of PET-MAD's zero-point and 300 K vibrations. The channel's edges are HSE06's at r²SCAN's lattice, with the valence edge raised as spin–orbit coupling raises r²SCAN's. The code is our DFT code, but for the channel's lattice and spin–orbit shift and the glass's ε∞, which are VASP's. The optical permittivity is from r²SCAN in VASP.", "check_against_measurements": {"summary": "This method failed its check, against internal photoemission from one group on 12 channels and photoemission from seven groups on silicon. Between channels, a change in the insulator's conduction edge over the channel's valence edge was 0.68 eV off (root mean square), where 0.5 was allowed and predicting no change gives 0.70. A change of insulator was 0.69 eV off for electrons, against 0.64, and 0.87 for holes, against 0.92. Without silica, both were about twice as far off as predicting no change. Against internal photoemission, the conduction edges of insulators other than silica lay 0.5 eV too low on silicon, on average, and 0.5 eV too high on germanium. Barriers for holes were 0.7 eV too high on average, and Al₂O₃'s and HfO₂'s on silicon 0.9 to 2.3 eV too high. Nine of the alloy channels weren't compared, SiGe among them. The channel's gap, which the barrier for electrons subtracts, is unchecked, as are the density, the permittivity and the bonds.", "properties": {}}, "caveats": ["The potential feels no long-range field, and it sets where the ions near the interface end up, and so the interface's dipole. Melting eight pairs again in r²SCAN moved their mean barriers by up to 0.7 eV, and the standard errors leave that out.", "A stack has a gap if r²SCAN gives it over 0.3 eV at its one k-point. The others are averaged in, and the mean is unsound if they are the majority.", "By our own rule, a cell is partly crystallised if its cations' strongest Bragg peak is over half a perfect crystal's. Glassy ones have 0.15 to 0.4 of it, and some lie between.", "The hybrid's gaps of these glasses can miss those of real films by about 2 eV either way. Silica's is 9.9 eV against a measured 8.9 (Afanas'ev and Stesmans, 2000)."], "percent_of_stacks_with_a_gap": 100.0, "channel_gap_ev": 2.237, "values": {"electron_barrier_ev": 0.711, "hole_barrier_ev": 2.731, "insulator_gap_ev": 5.679, "density_g_cm3": 6.855, "optical_permittivity": 3.909}, "standard_errors_of_sampling": {"electron_barrier_ev": 0.099, "hole_barrier_ev": 0.106, "insulator_gap_ev": 0.109, "density_g_cm3": 0.17, "optical_permittivity": 0.118}, "standard_deviation_between_stacks_ev": 0.268, "with_the_glass_edges_from": {"r2scan": {"electron_barrier_ev": -0.01, "hole_barrier_ev": 1.786}, "hse06": {"electron_barrier_ev": 0.368, "hole_barrier_ev": 2.463}, "dielectric_dependent_pbe0_at_rest": {"electron_barrier_ev": 0.753, "hole_barrier_ev": 2.89}}, "partly_crystallised_but_counted_with_the_rest": {"stacks": "0 of 10", "cells_of_the_glass": "0 of 6"}, "definitions": "The barrier for holes is the channel's valence edge less the insulator's, and that for electrons is the insulator's conduction edge less the channel's. By our own rule, the glass's valence edge passes over one filled level for every 20 anions, which in oxides usually puts it 0.2 to 0.7 eV under the highest, and with nitrogen can put it further. Its conduction edge passes over up to as many empty levels that are spread over fewer than ten atoms.", "run_times": ["r²SCAN and HSE06 on the channel's crystal in our DFT code (8 atoms): 15 s on 16 vCPUs (AMD EPYC).", "melt, quench and vibrations of the glass with PET-MAD, 6 runs (98 atoms): 900 to 1,981 s each on 4 vCPUs (AMD EPYC, Intel Xeon).", "r²SCAN relaxation of the glass in our DFT code, 6 runs (98 atoms): 135 to 507 s each on 16 vCPUs (AMD EPYC, Intel Xeon).", "levels of the glass in our DFT code, once with HSE06 and twice with dielectric-dependent PBE0, 6 runs (98 atoms): 205 to 414 s each on 16 vCPUs (AMD EPYC).", "melt and quench of the insulator on the channel with PET-MAD, 10 runs (212 atoms): 488 to 17,994 s each on 16 vCPUs (AMD EPYC, Intel Xeon).", "r²SCAN relaxation of the stack in our DFT code, 10 runs (212 atoms): 161 to 490 s each on 16 vCPUs (AMD EPYC, Intel Xeon)."]}